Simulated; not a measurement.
{"formula": "Ni2Cu2Zn7", "space_group": "Imm2", "property": "Bader charges", "method": {"name": "r²SCAN, with Bader's analysis of the density", "program": "our DFT code", "known_error": "In our tests on over 100 crystals, our DFT code's and VASP's mean charges of an element differed by 0.01 e in the median, and by about 0.3 e at most, in perchlorates, where our DFT code's match a calculation with all the electrons."}, "notes": ["Sites are numbered by element in the order of the structure's list, and are given only where an element's atoms differ by 0.05 e or more.", "A Bader charge is not an oxidation state: in a salt it's usually smaller, and in an alloy it also counts how the atoms share the space.", "Our own script averages the atoms' charges, and gives any maximum of the density on a bond between two like atoms of a non-metal or metalloid to those atoms.", "Electrons between the atoms, as in an electride, count as an atom's unless the density has a maximum there."], "structure": {"cell": {"a": 3.977, "b": 10.954, "c": 6.481}, "sites": [["Ni", "4d", 0, 0.2082, 0], ["Cu", "2a", 0, 0, 0.2172], ["Cu", "2b", 0, 0.5, 0.0086], ["Zn", "2a", 0, 0, 0.8424], ["Zn", "4d", 0, 0.1454, 0.5143], ["Zn", "4d", 0, 0.3465, 0.297], ["Zn", "4d", 0, 0.3578, 0.705]], "relaxed_in": "r²SCAN", "starting_structure": "a calculated one from the Alexandria database"}, "values": {"mean_charges_e": {"Ni": -0.4, "Cu": -0.19, "Zn": 0.17}, "charges_of_unlike_sites_e": {"Zn1": 0.12, "Zn2": 0.2, "Zn3": 0.12, "Zn4": 0.21}, "mean_basin_volumes_Å3": {"Ni": 13.1, "Cu": 12.9, "Zn": 12.7}}, "ground_state": {"method": "r²SCAN", "program": "our DFT code", "energy_above_hull_meV_per_atom": 60, "magnetic_order": "none"}, "run_times": {"this_property": ["Our DFT code, r²SCAN single point with Bader charges (11 atoms, 648 k-points): 67 s on 4 vCPUs (AMD EPYC)."]}}